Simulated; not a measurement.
{"formula": "Mg2Au2Zn", "space_group": "Immm", "property": "electric field gradients and quadrupole couplings", "method": {"name": "r²SCAN", "program": "dft", "known_error": "These runs use's own PAW data, which differ from the ground state's."}, "notes": ["The gradients are for atoms at rest. Vzz is the tensor's principal value of largest size. A coupling is the size of eQVzz/h, for the isotope's tabulated quadrupole moment Q (Stone, IAEA, INDC(NDS)-0833, 2021).", "Spin–orbit coupling is left out, which can move the gradients at and beside Au. In our tests it moved some heavy elements' by next to nothing, and Bi's in Bi₂Se₃ by over half."], "caution": "Some of these results are doubtful; see the notes after them.", "values": {"sites": {"Mg": {"Vzz_1e21_V_per_m2": -0.67, "asymmetry": 0.18, "isotope": "25Mg", "quadrupole_coupling_size_MHz": 3.21, "highest_NQR_line_MHz": 0.957}, "Au": {"Vzz_1e21_V_per_m2": 23.6, "asymmetry": 0.76, "Vzz_axis": "along c", "isotope": "197Au", "quadrupole_coupling_size_MHz": 313, "highest_NQR_line_MHz": 171}, "Zn": {"Vzz_1e21_V_per_m2": 9.35, "asymmetry": 0.41, "isotope": "67Zn", "quadrupole_coupling_size_MHz": 27.6, "highest_NQR_line_MHz": 8.02}}}, "structure": {"cell": {"a": 4.219, "b": 5.636, "c": 7.775}, "sites": [["Mg", "4i", 0, 0, 0.3076], ["Au", "4g", 0, 0.2608, 0], ["Zn", "2b", 0, 0.5, 0.5]], "relaxed_in": "r²SCAN", "starting_structure": "a calculated one from the Alexandria database"}, "ground_state": {"method": "r²SCAN", "program": "dft", "energy_above_hull_meV_per_atom": 60, "magnetic_order": "none"}, "notes_on_the_results": {"notes": ["By Löwdin's projections in the DFT code, Au's d orbitals hold 9.80 electrons, and dxy + dx²−y² − (dxz + dyz)/2 − dz² is −0.04, with z along the axis of Vzz. These counts move charge from anions to cations, so they compare only between sites with like neighbours, and to about 0.03 electron. A positive imbalance makes Vzz more positive, but uneven p orbitals, which aren't counted, often outweigh it.", "The gradient at Au is less sure than the known error says. Those of linear gold(I) were 11 to 38% too small, and those of square-planar gold(III) up to 1.9 mm/s off, most of all where the measured one is near zero.", "At Mg and Zn, a coarser mesh of k-points may change the gradient by up to a quarter, or by 0.04 × 10²¹ V/m² where it is small."]}, "run_times": {"this_property": ["r²SCAN single point with electric field gradients (5 atoms, 4,608 k-points): 86 s on 4 vCPUs (Intel Xeon).", "r²SCAN single point with electric field gradients on a coarser k-mesh as a check (5 atoms, 2,025 k-points): 32 s on 4 vCPUs (Intel Xeon).", "r²SCAN single point (5 atoms, 1,152 k-points): 47 s on 4 vCPUs (Intel Xeon).", "Together these used 11 vCPU-minutes."]}}